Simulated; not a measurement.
{"formula": "Eu5O4(SeO3)2I3", "space_group": "C2/m", "property": "plasma frequency and Fermi velocity", "method": {"name": "r²SCAN", "program": "The DFT code and BoltzTraP2 26.3.1", "known_error": "In our tests on 28 metals, its plasma frequencies missed the measured ones by 13% in the median and were mostly too high, most of all in the magnets Fe and FeSn, at 1.7 and 2.6 times the measured."}, "notes": ["BoltzTraP2 interpolated the bands from 1139 irreducible k-points. The sums over the Fermi surface are at 300 K, without spin–orbit coupling. The plasma frequency is Drude's, unscreened. All electrons are taken to have one mean free path λ, which isn't calculated. Correlations that make electrons heavier are left out.", "r²SCAN puts europium's filled 4f states too high, so the real crystal may be a semiconductor, with no Fermi surface.", "These are the figures of the magnetic order that is given, and can change much with that order.", "The remaining notes are on the crystal's structure and ground state.", "r²SCAN can make the volume of a compound of divalent Eu 5% too small. It also binds trivalent Eu too weakly, by about 0.6 eV for each Eu atom beyond its usual error, in our test against measurement.", "r²SCAN can choose the wrong magnetic order in a metal."], "caution": "Some of these results are doubtful; see the notes after them.", "values": {"plasma_frequency_eV": 0.49, "rms_fermi_velocity_1e5_m_per_s": 0.52, "resistivity_times_mean_free_path_1e-16_ohm_m2": 148, "lowest_plasma_frequency_eV": 0.16, "highest_plasma_frequency_eV": 0.77, "resistivity_times_mean_free_path_along_best_axis_1e-16_ohm_m2": 75.2, "resistivity_times_mean_free_path_along_worst_axis_1e-16_ohm_m2": 608, "spin_polarisation_of_current_percent": 100}, "structure": {"cell": {"a": 12.669, "b": 5.546, "c": 11.007, "beta": 94.42}, "sites": [["Eu", "2a", 0, 0, 0], ["Eu", "4i", 0.2959, 0, 0.0952], ["Eu", "4i", 0.3841, 0, 0.7878], ["Se", "4i", 0.0758, 0, 0.7207], ["I", "2d", 0, 0.5, 0.5], ["I", "4i", 0.1986, 0, 0.3698], ["O", "4i", 0.2034, 0, 0.7728], ["O", "8j", 0.0379, 0.2364, 0.8108], ["O", "8j", 0.1475, 0.2509, 0.0533]], "relaxed_in": "r²SCAN", "starting_structure": "a guess, made by putting other elements into another crystal's structure, and relaxing or resizing it with learned potentials"}, "ground_state": {"method": "r²SCAN", "program": "dft", "energy_above_hull_meV_per_atom": 0, "magnetic_order": "ferromagnetic", "kind_of_order_is_decided_in_this_method": false}, "notes_on_the_results": {"notes": ["The plasma frequency is 0.77 eV along a, 0.33 along b and 0.16 normal to the ab plane, with a root mean square of 0.49.", "The resistivity times λ is 75.2 × 10⁻¹⁶ Ω m² along a, 189 along b and 608 normal to the ab plane, with a harmonic mean of 148.", "The mean plasma frequency is 0.49 eV for the majority spin and 0.02 eV for the minority spin, which add in squares. In these sums the two spins have 0.67 and 0.00 states per eV and atom. With one relaxation time, the current's spin polarisation is 100%, in favour of the majority spin.", "A plasma frequency under 0.2 eV may be mostly the k-mesh's noise.", "The remaining notes are on the crystal's structure and ground state.", "Its Eu has a moment of about 6 μB, which marks it as trivalent, or nearly so. The real trivalent ion has no moment in its ground state, since its orbital moment, which is left out here, cancels its spin. r²SCAN also puts its one empty majority-spin 4f level at or just above the Fermi level, which closes any real gap or makes it far too narrow.", "The magnetic order is undecided, since the lowest states are too close to rank with confidence.", "r²SCAN puts europium's filled 4f states too high, which often closes a gap, and then makes its magnetic order unreliable. In that functional the crystal's electrons nearly fill whole bands, so the real one may well be a semiconductor.", "Spin–orbit coupling takes the ground state's density of states at the Fermi level from 0.55 to 0.74 per eV per atom. So large a change may come from a sharp peak, and is then unreliable."]}, "run_times": {"this_property": ["r²SCAN single point with band energies, 14 runs (20 atoms, 384 k-points, spin-polarised): from 94 s (bands at 64 k-points) to 4.1 min (bands at 160 k-points) on 16 vCPUs, summing to 40 min.", "BoltzTraP2, band interpolation and Boltzmann transport, 4 runs (20 atoms, 13 bands): from 4 s (164 irreducible k-points) to 8 s (1,139 irreducible k-points) on 4 vCPUs (AMD EPYC), summing to 22 s.", "Together these used 11 vCPU-hours."]}}